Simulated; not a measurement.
{"formula": "InNp2F8", "space_group": "C2/m", "property": "magnetic ground state among collinear orders", "method": {"name": "r²SCAN", "program": "dft", "known_error": "On compounds of Ce, Yb and the actinides in our tests, it told rightly whether a magnet has a net moment or is an antiferromagnet in 29 of 41, and gave moments to 30 of 43 that have no magnetic order."}, "notes": ["The moments are spins alone, and a site's is that within a sphere whose radius is about 0.4 of its atom's shortest bond.", "The values with spin–orbit coupling rest on a further run, with no atom moved and the spins started along c. All the others leave it out. A small change in an actinide's spin doesn't show that the coupling matters little.", "The polarisation is averaged over about 0.1 eV.", "A partly filled 5f shell has several states in r²SCAN, and a calculation can end in one that is up to 0.1 eV per atom above the lowest, with another gap and another ranking of the magnetic orders.", "The moments on neptunium are the spins alone, without the orbital moment, which opposes the spin and is usually as large or larger. The real moments on neptunium, and their order, may be quite different, or they may vanish.", "r²SCAN can give a metal moments that are too large, or that the real one lacks, and can choose the wrong order."], "caution": "Some of these results are doubtful; see the notes after them.", "structure": {"cell": {"a": 7.183, "b": 11.016, "c": 4.459, "beta": 99.31}, "sites": [["In", "2a", 0, 0, 0], ["Np", "4h", 0, 0.3235, 0.5], ["F", "4g", 0, 0.2641, 0], ["F", "4i", 0.3988, 0, 0.2349], ["F", "8j", 0.1915, 0.1468, 0.575]], "relaxed_in": "r²SCAN", "starting_structure": "a calculated one from the Alexandria database"}, "values": {"magnetic_order": "ferromagnetic", "kind_of_order_is_decided_in_this_method": false, "net_moment_μB_per_formula_unit": 7.0, "magnetisation_T": 0.47, "site_moments_μB": {"Np": 3.06}, "spin_polarisation_at_fermi_level_percent": 100, "whole_band_gap_of_the_insulating_spin_eV": 3.79, "with_spin_orbit": {"sizes_of_spin_moments_μB": {"Np": 2.93}, "net_spin_moment_μB_per_formula_unit": 6.74}, "without_it_on_the_same_k_points": {"sizes_of_spin_moments_μB": {"Np": 3.06}, "net_spin_moment_μB_per_formula_unit": 7.0}, "list_of_orders": [{"order": "spins opposed in half of the Np–Np pairs at 3.90 Å, 1/4 at 3.95 Å, half at 4.44 Å and all at 7.11 Å", "energy_meV_per_magnetic_atom": -4.4}, {"order": "spins opposed in none of the Np–Np pairs at 3.90 Å, half at 3.95 Å, none at 4.44 Å and all at 7.11 Å", "energy_meV_per_magnetic_atom": -2.1}, {"order": "spins opposed in none of the Np–Np pairs at 3.90 Å, half at 3.95 Å, none at 4.44 Å and none at 7.11 Å", "energy_meV_per_magnetic_atom": -2.0}, {"order": "spins opposed in none of the Np–Np pairs at 3.90 Å, half at 3.95 Å, all at 4.44 Å and all at 7.11 Å", "energy_meV_per_magnetic_atom": -0.3}, {"order": "parallel spins", "energy_meV_per_magnetic_atom": 0}]}, "ground_state": {"method": "r²SCAN", "program": "dft", "energy_above_hull_meV_per_atom": 82}, "notes_on_the_results": {"notes": ["By their coarse meshes of k-points, the list's energies can be several meV off.", "The magnetic order is undecided, since the lowest states are too close to rank with confidence. One of them has opposed spins and no net moment, and the values are for another. The pairs that F bridges at over 140° are Np–F–Np at 4.46 Å (147°).", "This is the lowest state found from 14 collinear starts. The list's distances and energies, per Np, are from rougher runs with fewer k-points, on the structure to which parallel spins first relaxed. With the two compared states relaxed and with the full k-points, the best other state (spins opposed in none of the pairs at 3.90 Å, half at 3.95 Å, none at 4.44 Å and all at 7.11 Å) lies within 0.1 meV per Np of it. The list leaves out further states, from +0.1 up.", "Parallel spins gain 11.4 meV per Np by a distortion that changes the crystal's symmetry, to which an opposed order led, and the comparison allows for that. Much of that gain may come from another filling of the f orbitals, and not from the atoms' moves.", "A distortion to a lower symmetry strains the crystal by up to 1.3% and shifts atoms by up to 0.09 Å, which is averaged out in the structure that is given. Before that averaging, Np has 8 F at 2.30 to 2.39 Å.", "The ground state's Fermi level lies about 0.1 eV above a gap of about 0.5 eV, with 1 electron between them for every 11 atoms, and about 0.1 eV below a gap of about 1.1 eV, with 1 hole between them for every 11 atoms. It is a half-metal, with its gap in the minority spin. r²SCAN puts the filled 5f levels of neptunium too high and the empty ones too low, which can close a gap, and then makes its magnetic order and spin polarisation unreliable. Such salts are usually insulators, so the real crystal may well have a gap."]}}